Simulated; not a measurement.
{"formula": "La2AuSn8", "space_group": "P4/mmm", "property": "plasma frequency and Fermi velocity", "method": {"name": "r²SCAN", "program": "The DFT code and BoltzTraP2 26.3.1", "known_error": "In our tests on 28 metals, its plasma frequencies missed the measured ones by 13% in the median and were mostly too high, most of all in the magnets Fe and FeSn, at 1.7 and 2.6 times the measured."}, "notes": ["BoltzTraP2 interpolated the bands from 3010 irreducible k-points. The sums over the Fermi surface are at 300 K, without spin–orbit coupling. The plasma frequency is Drude's, unscreened. All electrons are taken to have one mean free path λ, which isn't calculated. Correlations that make electrons heavier are left out.", "The remaining notes are on the crystal's structure and ground state.", "r²SCAN puts grey tin, the reference for Sn, about 0.1 eV per atom too far below white tin, the metal (against the real difference in Mehl et al., arXiv:2010.07168). So a metal's formation energy can be about 0.1 eV too high for each Sn atom, as our fit to measured intermetallics also finds, with a wide scatter. That changes its energy above the hull only where elemental Sn is a competing phase."], "structure": {"cell": {"a": 4.767, "c": 13.253}, "sites": [["La", "2g", 0, 0, 0.325], ["Au", "1a", 0, 0, 0], ["Sn", "2e", 0, 0.5, 0.5], ["Sn", "2h", 0.5, 0.5, 0.3096], ["Sn", "4i", 0, 0.5, 0.1284]], "relaxed_in": "r²SCAN", "starting_structure": "a calculated one from the Alexandria database"}, "values": {"plasma_frequency_eV": 4.84, "rms_fermi_velocity_1e5_m_per_s": 7.11, "resistivity_times_mean_free_path_1e-16_ohm_m2": 16.1, "lowest_plasma_frequency_eV": 4.43, "highest_plasma_frequency_eV": 5.03, "resistivity_times_mean_free_path_along_best_axis_1e-16_ohm_m2": 15.6, "resistivity_times_mean_free_path_along_worst_axis_1e-16_ohm_m2": 17.3}, "ground_state": {"method": "r²SCAN", "program": "dft", "energy_above_hull_meV_per_atom": 122, "magnetic_order": "none"}, "notes_on_the_results": {"notes": ["The plasma frequency is 5.03 eV in the ab plane and 4.43 along c, with a root mean square of 4.84. On their own k-mesh, these sums have 0.48 states per eV and atom at the Fermi level.", "The resistivity times λ is 15.6 × 10⁻¹⁶ Ω m² in the ab plane and 17.3 along c, with a harmonic mean of 16.1."]}, "run_times": {"this_property": ["r²SCAN single point with band energies (11 atoms, 144 k-points, bands at 40 k-points): 31 s on 4 vCPUs (Intel Xeon).", "r²SCAN single point with band energies, 11 runs (11 atoms, 144 k-points): from 18 s (bands at 84 k-points) to 72 s (bands at 1,505 k-points) on 16 vCPUs, summing to 6.5 min.", "BoltzTraP2, band interpolation and Boltzmann transport, 6 runs (11 atoms, 6 bands): from 5 s (40 irreducible k-points) to 2.0 min (3,010 irreducible k-points) on 4 vCPUs (AMD EPYC), summing to 2.9 min.", "Together these used 2.0 vCPU-hours."]}}